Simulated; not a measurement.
{"formula": "Cu3V2O8", "space_group": "P-1", "property": "vacancy", "of": {"defect": "Cu vacancy", "charge": 0}, "method": {"name": "r²SCAN supercell, relaxed in a fixed cell", "program": "dft", "known_error": "In 25 pure metals the vacancy's energy was 0.3 eV from the measured one on average and up to 1.1 eV off, and five vacancies other than O's in compounds with a gap were 0.2 to 1.1 eV too low; no alloy or metallic compound was checked, and of magnetic compounds only two oxides, whose O vacancies were 0.3 and 0.9 eV too high."}, "notes": ["Only the neutral defect was calculated, though in a crystal with a gap a charged one may cost less.", "An element's sites are numbered in the order in which the structure lists them.", "The remaining notes are on the crystal's structure and ground state.", "r²SCAN can choose the wrong magnetic order, or give one to a crystal that really has none."], "caution": "The crystal's structure or ground state is in some doubt; see the notes after the results.", "structure": {"cell": {"a": 5.079, "b": 5.415, "c": 6.501, "alpha": 69.46, "beta": 87.89, "gamma": 68.81}, "sites": [["Cu", "1a", 0, 0, 0], ["Cu", "2i", 0.2636, 0.1872, 0.329], ["V", "2i", 0.3668, 0.3421, 0.7853], ["O", "2i", 0.1374, 0.6698, 0.6518], ["O", "2i", 0.2282, 0.1975, 0.0325], ["O", "2i", 0.3106, 0.6444, 0.167], ["O", "2i", 0.3796, 0.1396, 0.6222]], "relaxed_in": "r²SCAN", "starting_structure": "a measured one from the Crystallography Open Database"}, "values": {"formation_energy_with_its_atom_put_in_its_element_eV": null, "element_as": null, "change_of_net_moment_muB": null}, "ground_state": {"method": "r²SCAN", "program": "dft", "energy_above_hull_meV_per_atom": 7, "magnetic_order": "antiferromagnetic"}, "notes_on_the_results": {"notes": ["Its energy isn't settled. It changes the moments of atoms over 5.0 Å away by up to 0.6 μB, so the supercell has left the crystal's magnetic state. In a supercell of 104 atoms that repeats every 10.8 Å, the calculation gave 2.94 eV for the vacancy on Cu1, against fcc Cu (space group Fm-3m). The cell's net moment changed by 1.00 μB. A lone vacancy's energy in this crystal may be very different, so nothing here counts as a value. A learned potential (PET-OMat) gave DFT its first guess. Seven further starting structures for DFT had a new bond between two of the vacancy's anions. Those gave no clearly lower form.", "The remaining notes are on the crystal's structure and ground state.", "Another structure of this formula, a measured one (COD 9015127) in space group P2_1/c, lies 5 meV per atom below the crystal.", "Without a U, the gap in r²SCAN of a compound with moments on an open d shell can be several times too narrow."]}, "run_times": {"this_property": ["The learned potential PET-OMat, relaxations of a supercell with a vacancy (103 atoms, 2 defect positions): 4.3 min on 16 vCPUs (AMD EPYC).", "r²SCAN relaxation in a fixed cell, 11 runs (8 k-points, spin-polarised): from 81 s (104 atoms, 6 steps) to 5.5 min (103 atoms, 11 steps) on 16 vCPUs (AMD EPYC), summing to 40 min.", "r²SCAN single point, 5 runs (spin-polarised): from 10 s (26 atoms, 72 k-points) to 1.9 min (103 atoms, 18 k-points) on 16 vCPUs (AMD EPYC), summing to 5.5 min.", "Together these used 13 vCPU-hours.", "Its runs, timed or not, include those on the perfect crystal, but not any shared ones behind its element's energy."]}}